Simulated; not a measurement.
{"material": "amorphous SiO₂/largely crystalline HfO₂ with an oxide layer of 75% Ti and 25% Be", "family": "dipole layers between amorphous silica and largely crystalline hafnia", "design": {"dopant": "Ti", "codopant": "Be", "share": 25}, "added_cations_1e14_per_cm2": {"Be": 1.81, "Ti": 5.44}, "method": "Learned potentials made this structure. NEP89 quenched the two films, and PET-MAD relaxed them, and then, with every mass set to 25 u, melted the middle of the stack at 5000 K, held it at 3200 K for 4.5 ps, cooled it to 1400 K in 9 ps and then to 100 K, and relaxed it. r²SCAN at 500 eV (PAW, Γ point, dipole correction) then relaxed it for up to 12 steps, towards 0.12 eV/Å. Atoms tagged 0 stayed where the potentials put them, and those tagged 2 moved as one body. The undoped stacks' and crystalline oxides' values were calculated beforehand in the DFT code, with the same PAW files. A threshold shift is the vacuum step of a blank, which is the same stack with a layer of HfO₂, less this stack's.", "check_against_measurements": "This method missed its check: for six elements, differences between mean shifts were 0.32 V off, where 0.25 was allowed and predicting no change gives 0.44. That supports a large change's direction, and not its size. The other quantities are unchecked. No measured shift was compared for Be. Measured with Ti alone, in other stacks: about +0.25 V for 1 nm of its oxide (Maeng et al., Applied Physics Letters 96, 082905, 2010).", "limits": "There is no silicon channel, gate metal or fixed charge, and the layer was put at the interface by hand. The potentials have no explicit long-range electrostatics. PET-MAD's energies favour large dipoles more than r²SCAN's do, so it probably exaggerates differences between layers. The slab's free faces can set its gap. The melt's height is fixed by an assumed volume for each oxide, which the added thickness mostly repeats.", "note": "This is one small glass. Its step scatters from glass to glass by 0.6 to 1.2 V, depending on the layer, so only the mean of many is a prediction. A state's shares are as the DFT code divides it among the atoms, and another division would give other shares.", "zero_of_the_shifts": "The blank only adds HfO₂ to HfO₂, which should shift nothing, yet its vacuum step lies 0.26 ± 0.05 V from that of the stack with no layer, for an unknown cause. So the zero of these shifts is unsure by about that much, and those from the blank were mostly more negative than the measured ones. This layer's mean shift is negative from the blank and positive from the stack with no layer, so the calculation doesn't show which way it moves a threshold.", "threshold_shift_of_all_cells_V": {"mean": -0.066, "standard_error": 0.066, "cells": 126, "mean_from_the_stack_with_no_layer": 0.199}, "r2SCAN": {"vacuum_step_hafnia_less_silica_eV": -1.196, "slab_gap_eV": 3.043, "highest_filled_state_shares": {"Si": 0.04, "O": 0.95, "Hf": 0.01, "Ti": 0.0, "Be": 0.0}, "lowest_empty_state_shares": {"Si": 0.0, "O": 0.2, "Hf": 0.01, "Ti": 0.79, "Be": 0.0}, "threshold_shift_V": -0.2, "largest_force_left_eV_per_angstrom": 0.04, "dopants": {"Be": {"effective_coordination_number": 3.44, "oxygen_bond_angstrom": 1.628, "share_of_its_oxygens_on_Si": 0.17, "share_of_its_oxygens_on_Hf": 0.67}, "Ti": {"effective_coordination_number": 4.07, "oxygen_bond_angstrom": 1.85, "share_of_its_oxygens_on_Si": 0.19, "share_of_its_oxygens_on_Hf": 0.67}}, "Si_O_Si_bridges": 45, "oxygens_on_one_Si": 6, "O_O_bonds": 0}, "structure_from_the_learned_potentials": {"cell_angstrom": [10.5, 10.5, 28.0], "elements": "Si O O Si O O O O O O O O O O Si O O O O Si O Si O Si O O O Si O O Si O Si Si O O O O O Si O O Si Si Si Si Si O O O O O O Si Si O O O Si Si Si Si O O O O O O Si Si O O O O Hf O O Hf Hf O O Hf O O O O O Hf Hf O O Hf Hf O O Hf O O O O O Hf O O O Hf Hf Hf O O Hf O O O Hf O O O O O O O O Hf O Hf Hf Hf Hf O O O O O O O O Hf Hf Hf Hf O O O O O O Ti Ti O O O O O Ti O Be Be Ti O O Ti O O Ti O", "tags": "1001111100110100100000001010110110011001000101000001100100111100111110012212212222211111122211212111212122211212122211221122112121112212122211111111111111111111111111", "positions_angstrom": [[5.397, 5.141, 9.664], [6.033, 1.217, 6.094], [3.886, 8.082, 8.41], [3.187, 3.279, 10.804], [0.993, 0.432, 12.374], [0.411, 6.398, 11.738], [10.29, 0.279, 9.678], [6.896, 4.678, 9.973], [4.447, 2.524, 7.821], [1.002, 2.716, 5.057], [3.449, 2.738, 12.292], [7.055, 1.818, 10.182], [8.086, 0.843, 7.78], [1.364, 7.791, 9.471], [3.244, 1.565, 8.35], [6.092, 9.52, 7.626], [2.134, 4.501, 10.868], [9.304, 9.105, 7.829], [6.905, 5.936, 5.823], [1.547, 9.244, 5.661], [5.449, 5.414, 8.073], [9.769, 4.477, 8.29], [0.288, 3.91, 7.19], [2.596, 6.413, 5.784], [6.497, 0.011, 12.129], [10.462, 9.365, 5.382], [7.93, 9.883, 9.974], [6.982, 0.121, 6.796], [6.443, 8.413, 17.325], [4.494, 3.901, 10.129], [2.14, 1.703, 5.672], [8.002, 3.393, 11.823], [4.222, 7.003, 11.882], [4.805, 9.402, 8.597], [7.857, 9.764, 5.728], [8.878, 3.319, 9.073], [2.717, 7.665, 11.633], [8.753, 5.523, 7.6], [1.642, 5.239, 5.186], [3.805, 1.554, 13.324], [5.622, 3.816, 5.922], [9.032, 7.354, 5.765], [8.516, 5.862, 6.036], [7.553, 0.544, 11.053], [4.952, 2.414, 6.27], [10.389, 10.478, 11.311], [9.152, 8.893, 6.194], [4.192, 6.049, 5.765], [2.104, 0.169, 5.12], [2.278, 7.878, 5.079], [9.487, 4.816, 5.175], [2.772, 2.027, 9.828], [0.034, 8.801, 11.459], [5.515, 5.344, 6.437], [2.284, 7.912, 8.161], [5.078, 9.62, 10.173], [2.138, 6.531, 7.339], [2.01, 1.713, 7.308], [8.953, 10.344, 8.786], [1.209, 7.69, 11.057], [0.558, 4.806, 11.108], [7.736, 3.331, 10.258], [3.814, 0.082, 8.188], [1.738, 9.137, 7.265], [0.024, 5.109, 9.59], [9.006, 0.753, 11.856], [4.88, 6.438, 10.501], [3.926, 0.154, 12.454], [5.099, 9.763, 11.788], [0.465, 4.179, 5.6], [3.65, 2.209, 5.323], [5.093, 8.276, 12.398], [7.406, 10.175, 22.876], [2.159, 3.164, 22.894], [7.84, 8.423, 18.79], [2.159, 10.168, 22.881], [4.602, 6.661, 22.943], [2.297, 8.481, 18.874], [6.031, 3.164, 21.402], [9.846, 3.168, 22.94], [7.406, 3.171, 22.87], [0.786, 10.169, 21.41], [9.848, 6.671, 22.933], [10.404, 3.021, 14.82], [9.526, 6.055, 14.523], [8.957, 6.836, 18.958], [6.738, 1.972, 16.973], [5.067, 3.325, 17.464], [8.006, 5.082, 18.805], [2.158, 6.671, 22.892], [4.602, 3.159, 22.937], [0.788, 3.17, 21.419], [2.302, 4.754, 18.813], [6.177, 3.111, 19.24], [10.171, 4.919, 21.124], [5.019, 10.025, 17.664], [2.195, 8.416, 20.93], [0.938, 10.07, 19.2], [6.31, 10.286, 19.175], [1.548, 0.962, 17.023], [7.443, 8.418, 20.925], [0.348, 4.702, 15.578], [10.169, 8.42, 21.118], [1.53, 6.646, 19.273], [2.198, 4.921, 20.937], [8.701, 8.419, 22.507], [3.45, 1.411, 22.515], [7.715, 1.667, 18.824], [4.187, 5.289, 18.227], [7.444, 4.926, 20.921], [2.238, 1.458, 18.825], [4.602, 10.161, 22.94], [6.386, 6.709, 19.174], [9.848, 10.169, 22.933], [8.698, 1.419, 22.504], [7.442, 1.42, 20.918], [8.885, 8.652, 16.69], [6.656, 4.919, 17.206], [10.17, 1.422, 21.12], [4.915, 1.412, 21.118], [4.047, 8.191, 17.907], [8.053, 1.271, 14.342], [4.92, 4.915, 21.127], [3.45, 8.411, 22.516], [3.505, 10.325, 18.971], [5.266, 6.62, 17.226], [8.698, 4.919, 22.507], [0.02, 10.016, 17.17], [6.032, 10.165, 21.407], [1.1, 3.116, 19.36], [5.202, 1.877, 14.062], [4.25, 1.237, 16.755], [2.194, 1.424, 20.93], [4.918, 8.413, 21.125], [4.529, 4.388, 15.75], [7.408, 6.67, 22.886], [8.807, 3.241, 18.943], [0.789, 6.67, 21.415], [6.037, 6.665, 21.412], [3.454, 4.912, 22.52], [9.061, 2.773, 13.372], [9.142, 5.036, 16.852], [6.745, 6.84, 15.443], [8.535, 8.468, 13.904], [1.835, 5.298, 14.375], [4.26, 5.893, 13.032], [2.612, 1.367, 14.422], [7.517, 8.567, 15.502], [3.552, 5.525, 14.691], [3.521, 2.956, 18.656], [0.05, 10.5, 15.191], [1.593, 4.615, 17.038], [10.458, 3.773, 12.125], [7.738, 3.917, 14.508], [1.406, 10.223, 14.146], [3.631, 7.052, 15.748], [2.601, 8.287, 15.992], [2.881, 0.808, 15.956], [6.537, 1.309, 15.165], [2.831, 9.701, 15.412], [8.876, 10.471, 18.42], [9.972, 7.479, 13.478], [1.361, 8.459, 17.062], [6.27, 10.02, 15.541], [7.84, 5.267, 15.599], [0.94, 8.331, 13.982]]}, "structure_after_r2SCAN": {"cell_angstrom": [10.5, 10.5, 28.0], "elements": "Si O O Si O O O O O O O O O O Si O O O O Si O Si O Si O O O Si O O Si O Si Si O O O O O Si O O Si Si Si Si Si O O O O O O Si Si O O O Si Si Si Si O O O O O O Si Si O O O O Hf O O Hf Hf O O Hf O O O O O Hf Hf O O Hf Hf O O Hf O O O O O Hf O O O Hf Hf Hf O O Hf O O O Hf O O O O O O O O Hf O Hf Hf Hf Hf O O O O O O O O Hf Hf Hf Hf O O O O O O Ti Ti O O O O O Ti O Be Be Ti O O Ti O O Ti O", "tags": "1001111100110100100000001010110110011001000101000001100100111100111110012212212222211111122211212111212122211212122211221122112121112212122211111111111111111111111111", "positions_angstrom": [[5.498, 5.176, 9.658], [6.033, 1.217, 6.094], [3.886, 8.082, 8.41], [3.262, 3.362, 10.727], [1.199, 0.489, 12.21], [0.536, 6.438, 11.696], [10.368, 0.299, 9.606], [6.998, 4.721, 9.96], [4.447, 2.524, 7.821], [1.002, 2.716, 5.057], [3.525, 2.882, 12.228], [7.128, 1.873, 10.287], [8.086, 0.843, 7.78], [1.361, 7.806, 9.451], [3.244, 1.565, 8.35], [6.092, 9.52, 7.626], [2.25, 4.621, 10.698], [9.304, 9.105, 7.829], [6.905, 5.936, 5.823], [1.547, 9.244, 5.661], [5.449, 5.414, 8.073], [9.769, 4.477, 8.29], [0.288, 3.91, 7.19], [2.596, 6.413, 5.784], [6.644, -0.015, 12.139], [10.462, 9.365, 5.382], [8.017, 9.923, 9.985], [6.982, 0.121, 6.796], [6.789, 8.6, 17.178], [4.614, 3.924, 10.103], [2.14, 1.703, 5.672], [8.227, 3.518, 11.796], [4.343, 7.061, 11.825], [4.805, 9.402, 8.597], [7.857, 9.764, 5.728], [8.918, 3.29, 9.042], [2.843, 7.713, 11.545], [8.753, 5.523, 7.6], [1.642, 5.239, 5.186], [3.996, 1.694, 13.195], [5.622, 3.816, 5.922], [9.032, 7.354, 5.765], [8.516, 5.862, 6.036], [7.683, 0.577, 11.08], [4.952, 2.414, 6.27], [10.522, 10.53, 11.236], [9.152, 8.893, 6.194], [4.192, 6.049, 5.765], [2.104, 0.169, 5.12], [2.278, 7.878, 5.079], [9.487, 4.816, 5.175], [2.8, 2.079, 9.816], [0.146, 8.847, 11.437], [5.515, 5.344, 6.437], [2.284, 7.912, 8.161], [5.159, 9.635, 10.15], [2.138, 6.531, 7.339], [2.01, 1.713, 7.308], [8.996, 10.366, 8.765], [1.32, 7.729, 11.032], [0.681, 4.86, 11.04], [7.831, 3.375, 10.272], [3.814, 0.082, 8.188], [1.738, 9.137, 7.265], [0.016, 5.137, 9.576], [9.163, 0.8, 11.82], [5.021, 6.507, 10.457], [4.069, 0.282, 12.34], [5.221, 9.812, 11.755], [0.465, 4.179, 5.6], [3.65, 2.209, 5.323], [5.166, 8.34, 12.393], [7.828, 10.379, 22.688], [2.58, 3.368, 22.705], [8.215, 8.573, 18.613], [2.58, 10.372, 22.693], [5.024, 6.864, 22.754], [2.657, 8.679, 18.691], [6.452, 3.368, 21.214], [10.268, 3.371, 22.751], [7.828, 3.375, 22.681], [1.207, 10.373, 21.221], [10.269, 6.875, 22.745], [10.611, 3.156, 14.787], [9.741, 6.182, 14.379], [9.294, 6.974, 18.775], [7.017, 2.092, 16.819], [5.406, 3.511, 17.281], [8.317, 5.219, 18.606], [2.58, 6.875, 22.704], [5.024, 3.362, 22.749], [1.21, 3.374, 21.23], [2.66, 4.955, 18.627], [6.594, 3.365, 19.055], [10.593, 5.122, 20.936], [5.38, 10.221, 17.514], [2.616, 8.62, 20.741], [1.307, 10.258, 19.024], [6.687, 10.486, 19.01], [1.88, 1.106, 16.851], [7.864, 8.622, 20.736], [0.589, 4.861, 15.465], [10.591, 8.624, 20.93], [1.903, 6.845, 19.103], [2.619, 5.125, 20.748], [9.122, 8.623, 22.318], [3.872, 1.615, 22.326], [8.081, 1.84, 18.631], [4.532, 5.482, 18.033], [7.866, 5.13, 20.732], [2.604, 1.648, 18.632], [5.023, 10.365, 22.752], [6.739, 6.896, 18.988], [10.269, 10.373, 22.744], [9.119, 1.623, 22.315], [7.863, 1.623, 20.73], [9.204, 8.816, 16.517], [6.935, 5.096, 17.001], [10.592, 1.626, 20.931], [5.336, 1.616, 20.93], [4.384, 8.401, 17.692], [8.269, 1.359, 14.251], [5.342, 5.119, 20.939], [3.872, 8.614, 22.327], [3.872, 10.518, 18.812], [5.593, 6.828, 17.049], [9.12, 5.122, 22.318], [0.362, 10.18, 17.008], [6.454, 10.368, 21.219], [1.48, 3.31, 19.16], [5.434, 2.003, 13.844], [4.554, 1.372, 16.554], [2.616, 1.627, 20.742], [5.34, 8.616, 20.936], [4.744, 4.423, 15.573], [7.829, 6.874, 22.698], [9.187, 3.404, 18.693], [1.21, 6.873, 21.227], [6.458, 6.869, 21.224], [3.875, 5.116, 22.332], [9.299, 2.86, 13.326], [9.401, 5.231, 16.691], [7.009, 7.024, 15.278], [8.76, 8.648, 13.753], [2.003, 5.433, 14.177], [4.405, 5.921, 12.937], [2.829, 1.502, 14.308], [7.797, 8.748, 15.363], [3.712, 5.595, 14.604], [3.886, 3.145, 18.48], [0.334, 10.644, 15.021], [1.936, 4.876, 16.844], [10.71, 3.77, 12.064], [7.963, 4.028, 14.408], [1.682, 10.329, 13.981], [3.9, 7.153, 15.6], [2.91, 8.415, 15.82], [3.171, 0.918, 15.788], [6.724, 1.435, 15.019], [3.119, 9.818, 15.214], [9.242, 10.657, 18.243], [10.179, 7.631, 13.369], [1.683, 8.612, 16.902], [6.489, 10.153, 15.396], [8.1, 5.437, 15.418], [1.18, 8.426, 13.866]]}, "run_times": ["melt and quench of 2 cells with the learned potential PET-MAD, 64 runs (166 atoms): 2,324 to 5,666 s each on 4 vCPUs (AMD EPYC, Intel Xeon).", "r²SCAN relaxation, 128 runs (166 atoms): 115 to 806 s each on 16 vCPUs (AMD EPYC, Intel Xeon).", "HSE06 single point, 4 runs (166 atoms): 637 to 804 s each on 16 vCPUs (AMD EPYC, Intel Xeon)."]}